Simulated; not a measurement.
{"fragment": "Al(CH3)2Cl", "formula": "AlC2H6Cl", "covered_by": "iPr-amd*, 2 in the cell, or 1.1 a nm²", "abbreviations": {"iPr-amd": "N,N'-diisopropylacetamidinate, C8H17N2"}, "face": "θ-CuAl₂(001)", "about": "Part of a network of reactions for the thermal atomic layer deposition of CuAl2 on itself. The slab was cut from the crystal at rev-vdW-DF2's lattice (a = 6.044, c = 4.870 Å), and is 7.1 Å thick, with its lowest 55% of atoms held and Al outermost. In rev-vdW-DF2 it had the lowest surface energy of 29 endings of 9 low-index faces that aren't polar, each in its smallest cell, at chemical potentials midway between those of the film's equilibria with its two neighbouring solids. In rev-vdW-DF2's tests of this slab with Cl, CO and an adatom, a finer k-mesh than the energies' moved an energy of adsorption by up to 0.07 eV (5.8%), a wider cell (where the site was the same) by 0.02 eV (1.8%), and more held layers by 0.10 eV (8.0%), where the percentages are of those energies' mean size. The film is taken to be this form of the crystal, though it may grow in another, or be amorphous.", "method": "Plane-wave PAW DFT in our DFT code. rev-vdW-DF2 made the structures and vibrations, from starts that learned potentials proposed, and r²SCAN+rVV10, optB88-vdW and RPBE are single points on those structures. optB88-vdW is close kin to rev-vdW-DF2, so their agreement shows little. RPBE has no dispersion, so it binds large fragments too weakly, to the slab and to each other. A star marks what is adsorbed. Energies are electronic, with no zero-point energy unless they say so. PET-MAD ran with D3 dispersion. The slab is Al80Cu30, with its lowest 60 atoms held, in a cell of 1.83 nm² by 27.5 Å, with a dipole correction. Its k-mesh is 2×2 shifted for structures and 3×3 for energies, which are extrapolated from a Gaussian smearing of 0.2 eV. Each energy had a search for lower electronic states. rev-vdW-DF2's also tested for a magnet, and the other methods have spin only where it found one. In a bond or a structure the slab's atoms are marked (s) and the layer's (l), and z is from the slab's highest atom under the layer alone. Atoms count as bonded within 1.22 times the sum of their covalent radii plus 0.1 Å, and hollows of different stacking aren't told apart. Wavenumbers are with the slab held still, so by the reduced mass the stretch of a bond to one of its atoms is too low, by up to about half where that atom is much the lighter. The layer is held still too, so the stretch of a heavy atom's bond to one of its light atoms can be several times too low. The layer's copies are spectators, and whatever the equation names is added to them. Every structure has that same count, which stay whole on the slab but are arranged anew, and its energy is taken against the layer alone, as its own search arranged it, which needn't be the lowest way. What is added can squeeze the spectators into the rest of a small cell, which can cost more than on a wide face at this coverage. Only a metal atom that is added, bare or in a complex, may bond to spectators, and not if one of its ligands is their like. Any other bond to one counts as another species, and so as another step. Whether such a layer would form, or last at a process's temperature, isn't tested here.", "the_layer_alone_in_rev-vdW-DF2": {"copies_by_their_bonds": {"N to 1 Al (×2)": 2}}, "known_errors": ["Against 9 binding energies of H, O and small molecules on Ru, Rh and Ir, derived from measurements, the mean absolute error was 0.33 eV (29% of the mean size) in rev-vdW-DF2, 0.49 (43%) in r²SCAN+rVV10, 0.33 (29%) in optB88-vdW and 0.29 (25%) in RPBE. In rev-vdW-DF2, all of them were too strong. RPBE's error is mostly that of NH₃ and two alkanes, which it binds too weakly or not at all. In rev-vdW-DF2, 7 differences between them of over 0.2 eV (0.61 on average) were 25% off, and 100% had the right sign. So rev-vdW-DF2 missed our pass mark (0.2 eV and 25%, with differences under 50% off and 85% right in sign). Trends between faces are barely tested. No measured case had a halogen, a precursor or a large ligand, or was on Mo or a compound.", "In all 26 whole reactions that were checked against tabulated enthalpies (of metal halides, carbonyls and RuO₄), all four methods put the way from the gaseous precursor to the film too far uphill, by a mean 1.6 to 1.9 eV a molecule (47% to 57% of the mean size). Their spread doesn't show this error, and how it's shared among the steps is unknown.", "That check is of clean faces. Among spectators only two values were checked, water's binding among O on Ru and CO's barrier to burning among O on Rh (with 0.44 of a layer, against the measured 0.5), and the mean absolute error was 0.18 eV (20% of the mean size) in rev-vdW-DF2, 0.33 (37%) in r²SCAN+rVV10, 0.18 (21%) in optB88-vdW and 0.27 (30%) in RPBE. These are too few for a pass.", "A lower arrangement may exist. A fragment that is no step's reactant has seldom had such a start.", "Of 161 random states and tops on covered faces, a search twice as long from another seed found one lower by over 0.1 eV for 29 (18%), by 1.12 eV at most, and only a higher one for 25. It found one for 1 of the 2 that had none.", "In 14 random cases with no spin in the narrower cells, VASP's r²SCAN+rVV10 gave the saddles' heights over their two ends within 0.008 eV of this program's on average (1.0% of their mean size), and 0.04 eV at worst."], "search": "The learned potential PET-MAD relaxed 112 starts, and then 64 changes to the lowest. The starts brought the free molecule down onto the layer or into a hole in it, or took its poses from the clean face, so a lower form may lie behind a barrier. Another learned potential relaxed the lowest again. DFT relaxed 5 of the proposed structures.", "reaction": "Al(CH3)2Cl(g) → Al(CH3)2Cl*", "its_energy_eV": {"covered": {"rev-vdW-DF2": -1.36, "r²SCAN+rVV10": -1.48, "optB88-vdW": -1.49, "RPBE": -0.13, "range": "1.36 eV, 122% of their mean size (0.13 eV without RPBE)", "signs": "agree"}, "clean": {"rev-vdW-DF2": -1.33, "r²SCAN+rVV10": -1.44, "optB88-vdW": -1.39, "RPBE": -0.57}}, "rise_from_the_clean_face_eV": {"rev-vdW-DF2": -0.03, "r²SCAN+rVV10": -0.04, "optB88-vdW": -0.1, "RPBE": 0.44, "range": "0.54 eV, 354% of their mean size (0.07 eV without RPBE)", "signs": "differ, but only by RPBE's"}, "entrance": "PET-MAD pressed the molecule through the layer onto the slab and lifted it off in several ways, and DFT relaxed only the highest point of the lowest one or two, with the height of its centre held and springs that keep its bonds from stretching far, which can raise it. A point whose layer then moved by over 0.8 Å is passed over, so the easiest way in may be lower. It lay 4.3 Å from the slab, and at -0.31 eV against the free molecule in rev-vdW-DF2. So no clear barrier over the gas was seen, but the potential may hide one further in. The layer moved by up to 0.6 Å in that relaxation, so a point further in may lie higher.", "in_rev-vdW-DF2": {"bonded": "Al to 2 Al; Cl to 1 Al", "bonded_on_the_clean_face": "Al to 2 Al; Cl to 1 Al", "bonds_to_the_slab_Å": {"Al1–Al(s)": [2.78, 2.88], "Cl10–Al(s)": [2.45]}, "own_bonds_Å": {"Al1–C2": 1.98, "Al1–C6": 1.99, "Al1–Cl10": 2.32}, "bader_charge_e": -0.5, "bader_charges_e": {"Al1": 1.86, "C2": -0.7, "C6": -0.7, "Cl10": -0.89}, "work_function_eV": {"the_layer_alone": 2.96, "with_it": 3.16}, "wavenumbers_cm-1": "44 65 71 74 109 115 130 132 139 165 210 299 549 571 607 648 660 705 1154 1159 1386 1392 1393 1403 2903 2911 2975 2999 3000 3036", "to_the_nearest_spectators_Å": ["H3–H(l) 2.17", "Cl10–H(l) 3.93"], "structure_Å": "Al1 0.00 0.00 2.06; C2 -1.15 -1.27 3.04; H3 -0.95 -2.32 2.79; H4 -0.98 -1.14 4.12; H5 -2.22 -1.08 2.84; C6 0.07 1.84 2.81; H7 -0.88 2.37 2.65; H8 0.87 2.48 2.41; H9 0.23 1.73 3.90; Cl10 2.15 -0.85 2.21; Al(s) -0.68 -1.37 -0.39; Al(s) 0.23 1.18 -0.46; Al(s) 2.60 -1.06 -0.19; H(l) -1.23 -4.47 2.73; H(l) 2.47 -4.58 3.40"}, "notes": ["Some of the clean face's values are from a cell of another width."], "run_times": ["a search for a fragment's layers with the learned potential PET-MAD (245 atoms): 4,345 s on 16 vCPUs (AMD EPYC).", "anneals by molecular dynamics, and relaxations with a learned potential, and not DFT (164 atoms): 120 s on one shared H100.", "relaxations with a learned potential, and not DFT, 2 runs (164 to 174 atoms): 2 s each on one shared H100.", "rev-vdW-DF2 relaxation of a slab in our DFT code, 10 runs (164 to 174 atoms): 231 to 1,572 s each on 16 vCPUs (AMD EPYC, Intel Xeon).", "rev-vdW-DF2 single point on a slab in our DFT code, with a search for lower electronic states, 6 runs (164 to 174 atoms): 101 to 707 s each on 16 vCPUs (AMD EPYC, Intel Xeon).", "a search for a fragment's poses with the learned potential PET-MAD (120 atoms): 1,114 s on 16 vCPUs (AMD EPYC).", "a search for a fragment's poses among spectators with the learned potential PET-MAD (174 atoms): 2,910 s on 16 vCPUs (AMD EPYC).", "r²SCAN+rVV10 single point on a slab in our DFT code, with a search for lower electronic states, 4 runs (164 to 174 atoms): 259 to 1,000 s each on 16 vCPUs (AMD EPYC, Intel Xeon).", "optB88-vdW single point on a slab in our DFT code, with a search for lower electronic states, 4 runs (164 to 174 atoms): 102 to 212 s each on 16 vCPUs (AMD EPYC, Intel Xeon).", "RPBE single point on a slab in our DFT code, with a search for lower electronic states, 4 runs (164 to 174 atoms): 92 to 200 s each on 16 vCPUs (AMD EPYC, Intel Xeon).", "rev-vdW-DF2 force constants of an adsorbate by finite differences in our DFT code, 2 runs (174 atoms): 769 to 847 s each on 16 vCPUs (AMD EPYC).", "rev-vdW-DF2 relaxation with a molecule's height held in our DFT code, with the learned potential PET-MAD choosing the steps, 2 runs (174 atoms): 265 to 687 s each on 16 vCPUs (Intel Xeon)."]}